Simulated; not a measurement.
{"series": "on several surfaces: Si(NMe₂)₄ binds at X–H and loses NMe₂ as HNMe₂", "what_changes": "the surface", "about": "These values are gathered from the members' own records, and the series may have further members that aren't given here. A pair of members is compared in the methods that have both. The methods disagree on it if two put it in opposite orders, each by more than any stated margin, and it's otherwise too close to tell if one is within that margin. Signs are counted likewise. A percentage is null where the mean size is within the margin. Agreement between methods doesn't show that they're right.", "quantities": [{"quantity": "the barrier from the lowest earlier minimum on the surface to the saddle, in eV", "methods_and_checks": [{"for": ["Si(100)-(2×1), with one H on each dimer atom"], "about": "Plane-wave PAW DFT on slabs in VASP 6.6.1, with no zero-point terms. A learned potential proposed the structures, r²SCAN+rVV10 converged them, and any other method is a single point on those. This sort of step hasn't been checked against measurements. Where 17 of our saddles' energies from the gas were set against experiments, mostly for small molecules on silicon and metals, r²SCAN+rVV10 was off by 0.38 eV on average (70% of their mean size), and too low in 16. On the same structures the error was 0.30 eV (55%) in rev-vdW-DF2, 0.28 eV (51%) in RPBE. These checks, and any counts of repeated searches, are from calculations in our DFT code, another code. On our DFT code's structures for 81 cases, VASP's barriers and energies differed from that code's by a mean 0.016 eV in r²SCAN+rVV10 (1.4% of their mean size), by 0.009 eV or less in HSE06-D3(BJ) and RPBE (under 1%), and by 0.031 eV in rev-vdW-DF2 (3%). In the 38 quickest of 64 cases that were repeated whole, r²SCAN+rVV10's values differed by a median 0.013 eV (1%). But three of those searches ended with another path or site, and had values up to fourfold, or 1.5 eV, apart. RPBE has no dispersion term, so can put a state that dispersion binds, as it does a large adsorbed molecule, far too high. The methods' agreement is therefore also counted without it. A value “on a cluster” is a hybrid's on the slab, corrected to the named method on a cluster that is cut from it, and so isn't independent of that hybrid's."}, {"for": ["amorphous SiO₂ with 4.1 OH per nm²", "α-cristobalite SiO₂(101) with 4.9 single silanols per nm²"], "about": "Plane-wave PAW DFT on slabs in VASP 6.6.1, with no zero-point terms. A learned potential proposed the structures, r²SCAN+rVV10 converged them, and any other method is a single point on those. This sort of step missed our check against measurements. Against 4 measured apparent activation energies, of silanes with silica's OH and of water with Al–CH₃, with zero-point terms added, r²SCAN+rVV10 was off by 0.27 eV on average (31% of their mean size), and too low in 2. On the same structures the error was 0.26 eV (30%) in HSE06-D3(BJ), 0.28 eV (33%) in rev-vdW-DF2, 0.48 eV (56%) in RPBE. Of 5 differences over 0.3 eV between those cases, r²SCAN+rVV10 had the right sign in 3, and was off by 0.45 eV (55%) on average. One reference was measured in supercritical CO₂, and one is our slope through two measured rates. No barrier of a metal precursor, or on a nitride, was checked. As a rough test of energies, one molecule's ligand exchanges in r²SCAN+rVV10 released this share of a whole cycle's measured heat, which includes the film's condensation: 72% for Al₂O₃. These checks, and any counts of repeated searches, are from calculations in our DFT code, another code. On our DFT code's structures for 81 cases, VASP's barriers and energies differed from that code's by a mean 0.016 eV in r²SCAN+rVV10 (1.4% of their mean size), by 0.009 eV or less in HSE06-D3(BJ) and RPBE (under 1%), and by 0.031 eV in rev-vdW-DF2 (3%). In the 38 quickest of 64 cases that were repeated whole, r²SCAN+rVV10's values differed by a median 0.013 eV (1%). But three of those searches ended with another path or site, and had values up to fourfold, or 1.5 eV, apart. RPBE has no dispersion term, so can put a state that dispersion binds, as it does a large adsorbed molecule, far too high. The methods' agreement is therefore also counted without it. A value “on a cluster” is a hybrid's on the slab, corrected to the named method on a cluster that is cut from it, and so isn't independent of that hybrid's."}, {"for": ["hydroxylated α-Al₂O₃(0001), with 15.3 bridging OH per nm²"], "about": "Plane-wave PAW DFT on slabs in VASP 6.6.1, with no zero-point terms. A learned potential proposed the structures, r²SCAN+rVV10 converged them, and any other method is a single point on those. This sort of step missed our check against measurements. Against 4 measured apparent activation energies, of silanes with silica's OH and of water with Al–CH₃, with zero-point terms added, r²SCAN+rVV10 was off by 0.27 eV on average (31% of their mean size), and too low in 2. On the same structures the error was 0.26 eV (30%) in HSE06-D3(BJ), 0.28 eV (33%) in rev-vdW-DF2, 0.48 eV (56%) in RPBE. Of 5 differences over 0.3 eV between those cases, r²SCAN+rVV10 had the right sign in 3, and was off by 0.45 eV (55%) on average. One reference was measured in supercritical CO₂, and one is our slope through two measured rates. No barrier of a metal precursor, or on a nitride, was checked. As a rough test of energies, one molecule's ligand exchanges in r²SCAN+rVV10 released this share of a whole cycle's measured heat, which includes the film's condensation: 72% for Al₂O₃. These checks, and any counts of repeated searches, are from calculations in our DFT code, another code. On our DFT code's structures for 81 cases, VASP's barriers and energies differed from that code's by a mean 0.016 eV in r²SCAN+rVV10 (1.4% of their mean size), by 0.009 eV or less in HSE06-D3(BJ) and RPBE (under 1%), and by 0.031 eV in rev-vdW-DF2 (3%). In the 38 quickest of 64 cases that were repeated whole, r²SCAN+rVV10's values differed by a median 0.013 eV (1%). But three of those searches ended with another path or site, and had values up to fourfold, or 1.5 eV, apart. RPBE has no dispersion term, so can put a state that dispersion binds, as it does a large adsorbed molecule, far too high. The methods' agreement is therefore also counted without it."}], "members": [{"member": "Si(100)-(2×1), with one H on each dimer atom", "note": "Only a part of the step has a saddle."}, {"member": "amorphous SiO₂ with 4.1 OH per nm²", "note": "Only a later part of the step has a saddle."}, {"member": "hydroxylated α-Al₂O₃(0001), with 15.3 bridging OH per nm²", "r²SCAN+rVV10": 2.6, "HSE06-D3(BJ)": 2.71, "rev-vdW-DF2": 2.48, "RPBE": 3.71}, {"member": "α-cristobalite SiO₂(101) with 4.9 single silanols per nm²", "r²SCAN+rVV10": 0.82, "HSE06-D3(BJ)": 0.92, "rev-vdW-DF2": 0.75, "RPBE": 1.09, "ωB97M-V on a cluster": 0.84}], "agreement": {"margin": 0.03, "all methods but RPBE and ωB97M-V on a cluster": {"on_each_member's_sign": {"agree": 2, "disagree": 0}, "on_each_pair's_order": {"agree": 1, "disagree": 0}}, "all methods": {"on_each_member's_sign": {"agree": 2, "disagree": 0}, "on_each_pair's_order": {"agree": 1, "disagree": 0}}, "HSE06-D3(BJ) against r²SCAN+rVV10": {"on_each_member's_sign": {"agree": 2, "disagree": 0}, "on_each_pair's_order": {"agree": 1, "disagree": 0}, "mean_difference": 0.105, "mean_absolute_difference_as_percent_of_the_mean_size": 6.1, "mean_absolute_difference_in_changes_between_members_as_percent_of_their_mean_size": 0.6}, "rev-vdW-DF2 against r²SCAN+rVV10": {"on_each_member's_sign": {"agree": 2, "disagree": 0}, "on_each_pair's_order": {"agree": 1, "disagree": 0}, "mean_difference": -0.095, "mean_absolute_difference_as_percent_of_the_mean_size": 5.6, "mean_absolute_difference_in_changes_between_members_as_percent_of_their_mean_size": 2.8}, "RPBE against r²SCAN+rVV10": {"on_each_member's_sign": {"agree": 2, "disagree": 0}, "on_each_pair's_order": {"agree": 1, "disagree": 0}, "mean_difference": 0.69, "mean_absolute_difference_as_percent_of_the_mean_size": 40.4, "mean_absolute_difference_in_changes_between_members_as_percent_of_their_mean_size": 47.2}}}, {"quantity": "the largest rise on the whole way from the reactants to the products, any desorption included, in eV", "methods_and_checks": [{"for": ["Si(100)-(2×1), with one H on each dimer atom"], "about": "Plane-wave PAW DFT on slabs in VASP 6.6.1, with no zero-point terms. A learned potential proposed the structures, r²SCAN+rVV10 converged them, and any other method is a single point on those. This sort of step hasn't been checked against measurements. Where 17 of our saddles' energies from the gas were set against experiments, mostly for small molecules on silicon and metals, r²SCAN+rVV10 was off by 0.38 eV on average (70% of their mean size), and too low in 16. On the same structures the error was 0.30 eV (55%) in rev-vdW-DF2, 0.28 eV (51%) in RPBE. These checks, and any counts of repeated searches, are from calculations in our DFT code, another code. On our DFT code's structures for 81 cases, VASP's barriers and energies differed from that code's by a mean 0.016 eV in r²SCAN+rVV10 (1.4% of their mean size), by 0.009 eV or less in HSE06-D3(BJ) and RPBE (under 1%), and by 0.031 eV in rev-vdW-DF2 (3%). In the 38 quickest of 64 cases that were repeated whole, r²SCAN+rVV10's values differed by a median 0.013 eV (1%). But three of those searches ended with another path or site, and had values up to fourfold, or 1.5 eV, apart. RPBE has no dispersion term, so can put a state that dispersion binds, as it does a large adsorbed molecule, far too high. The methods' agreement is therefore also counted without it. A value “on a cluster” is a hybrid's on the slab, corrected to the named method on a cluster that is cut from it, and so isn't independent of that hybrid's."}, {"for": ["amorphous SiO₂ with 4.1 OH per nm²", "α-cristobalite SiO₂(101) with 4.9 single silanols per nm²"], "about": "Plane-wave PAW DFT on slabs in VASP 6.6.1, with no zero-point terms. A learned potential proposed the structures, r²SCAN+rVV10 converged them, and any other method is a single point on those. This sort of step missed our check against measurements. Against 4 measured apparent activation energies, of silanes with silica's OH and of water with Al–CH₃, with zero-point terms added, r²SCAN+rVV10 was off by 0.27 eV on average (31% of their mean size), and too low in 2. On the same structures the error was 0.26 eV (30%) in HSE06-D3(BJ), 0.28 eV (33%) in rev-vdW-DF2, 0.48 eV (56%) in RPBE. Of 5 differences over 0.3 eV between those cases, r²SCAN+rVV10 had the right sign in 3, and was off by 0.45 eV (55%) on average. One reference was measured in supercritical CO₂, and one is our slope through two measured rates. No barrier of a metal precursor, or on a nitride, was checked. As a rough test of energies, one molecule's ligand exchanges in r²SCAN+rVV10 released this share of a whole cycle's measured heat, which includes the film's condensation: 72% for Al₂O₃. These checks, and any counts of repeated searches, are from calculations in our DFT code, another code. On our DFT code's structures for 81 cases, VASP's barriers and energies differed from that code's by a mean 0.016 eV in r²SCAN+rVV10 (1.4% of their mean size), by 0.009 eV or less in HSE06-D3(BJ) and RPBE (under 1%), and by 0.031 eV in rev-vdW-DF2 (3%). In the 38 quickest of 64 cases that were repeated whole, r²SCAN+rVV10's values differed by a median 0.013 eV (1%). But three of those searches ended with another path or site, and had values up to fourfold, or 1.5 eV, apart. RPBE has no dispersion term, so can put a state that dispersion binds, as it does a large adsorbed molecule, far too high. The methods' agreement is therefore also counted without it. A value “on a cluster” is a hybrid's on the slab, corrected to the named method on a cluster that is cut from it, and so isn't independent of that hybrid's."}, {"for": ["hydroxylated α-Al₂O₃(0001), with 15.3 bridging OH per nm²"], "about": "Plane-wave PAW DFT on slabs in VASP 6.6.1, with no zero-point terms. A learned potential proposed the structures, r²SCAN+rVV10 converged them, and any other method is a single point on those. This sort of step missed our check against measurements. Against 4 measured apparent activation energies, of silanes with silica's OH and of water with Al–CH₃, with zero-point terms added, r²SCAN+rVV10 was off by 0.27 eV on average (31% of their mean size), and too low in 2. On the same structures the error was 0.26 eV (30%) in HSE06-D3(BJ), 0.28 eV (33%) in rev-vdW-DF2, 0.48 eV (56%) in RPBE. Of 5 differences over 0.3 eV between those cases, r²SCAN+rVV10 had the right sign in 3, and was off by 0.45 eV (55%) on average. One reference was measured in supercritical CO₂, and one is our slope through two measured rates. No barrier of a metal precursor, or on a nitride, was checked. As a rough test of energies, one molecule's ligand exchanges in r²SCAN+rVV10 released this share of a whole cycle's measured heat, which includes the film's condensation: 72% for Al₂O₃. These checks, and any counts of repeated searches, are from calculations in our DFT code, another code. On our DFT code's structures for 81 cases, VASP's barriers and energies differed from that code's by a mean 0.016 eV in r²SCAN+rVV10 (1.4% of their mean size), by 0.009 eV or less in HSE06-D3(BJ) and RPBE (under 1%), and by 0.031 eV in rev-vdW-DF2 (3%). In the 38 quickest of 64 cases that were repeated whole, r²SCAN+rVV10's values differed by a median 0.013 eV (1%). But three of those searches ended with another path or site, and had values up to fourfold, or 1.5 eV, apart. RPBE has no dispersion term, so can put a state that dispersion binds, as it does a large adsorbed molecule, far too high. The methods' agreement is therefore also counted without it."}], "members": [{"member": "Si(100)-(2×1), with one H on each dimer atom", "note": "Its own record lists a doubt. One of its bonds parts where no saddle was located, so its value may be too low.", "r²SCAN+rVV10": 1.86, "HSE06-D3(BJ)": 1.79, "rev-vdW-DF2": 1.69, "RPBE": 3.07, "ωB97M-V on a cluster": 1.94}, {"member": "amorphous SiO₂ with 4.1 OH per nm²", "note": "Only a later part of the step has a saddle."}, {"member": "hydroxylated α-Al₂O₃(0001), with 15.3 bridging OH per nm²", "r²SCAN+rVV10": 2.6, "HSE06-D3(BJ)": 2.71, "rev-vdW-DF2": 2.48, "RPBE": 4.35}, {"member": "α-cristobalite SiO₂(101) with 4.9 single silanols per nm²", "r²SCAN+rVV10": 0.82, "HSE06-D3(BJ)": 0.92, "rev-vdW-DF2": 0.75, "RPBE": 1.47, "ωB97M-V on a cluster": 0.84}], "agreement": {"margin": 0.03, "all methods but RPBE and ωB97M-V on a cluster": {"on_each_member's_sign": {"agree": 3, "disagree": 0}, "on_each_pair's_order": {"agree": 3, "disagree": 0}}, "all methods": {"on_each_member's_sign": {"agree": 3, "disagree": 0}, "on_each_pair's_order": {"agree": 3, "disagree": 0}}, "HSE06-D3(BJ) against r²SCAN+rVV10": {"on_each_member's_sign": {"agree": 3, "disagree": 0}, "on_each_pair's_order": {"agree": 3, "disagree": 0}, "mean_difference": 0.0467, "mean_absolute_difference_as_percent_of_the_mean_size": 5.3, "mean_absolute_difference_in_changes_between_members_as_percent_of_their_mean_size": 10.1}, "rev-vdW-DF2 against r²SCAN+rVV10": {"on_each_member's_sign": {"agree": 3, "disagree": 0}, "on_each_pair's_order": {"agree": 3, "disagree": 0}, "mean_difference": -0.12, "mean_absolute_difference_as_percent_of_the_mean_size": 6.8, "mean_absolute_difference_in_changes_between_members_as_percent_of_their_mean_size": 5.6}, "RPBE against r²SCAN+rVV10": {"on_each_member's_sign": {"agree": 3, "disagree": 0}, "on_each_pair's_order": {"agree": 3, "disagree": 0}, "mean_difference": 1.2, "mean_absolute_difference_as_percent_of_the_mean_size": 68.4, "mean_absolute_difference_in_changes_between_members_as_percent_of_their_mean_size": 61.8}, "ωB97M-V on a cluster against r²SCAN+rVV10": {"on_each_member's_sign": {"agree": 2, "disagree": 0}, "on_each_pair's_order": {"agree": 1, "disagree": 0}, "mean_difference": 0.05, "mean_absolute_difference_as_percent_of_the_mean_size": 3.7, "mean_absolute_difference_in_changes_between_members_as_percent_of_their_mean_size": 5.8}}}, {"quantity": "the saddle's energy from the gas, in eV", "methods_and_checks": [{"for": ["Si(100)-(2×1), with one H on each dimer atom"], "about": "Plane-wave PAW DFT on slabs in VASP 6.6.1, with no zero-point terms. A learned potential proposed the structures, r²SCAN+rVV10 converged them, and any other method is a single point on those. This sort of step hasn't been checked against measurements. Where 17 of our saddles' energies from the gas were set against experiments, mostly for small molecules on silicon and metals, r²SCAN+rVV10 was off by 0.38 eV on average (70% of their mean size), and too low in 16. On the same structures the error was 0.30 eV (55%) in rev-vdW-DF2, 0.28 eV (51%) in RPBE. These checks, and any counts of repeated searches, are from calculations in our DFT code, another code. On our DFT code's structures for 81 cases, VASP's barriers and energies differed from that code's by a mean 0.016 eV in r²SCAN+rVV10 (1.4% of their mean size), by 0.009 eV or less in HSE06-D3(BJ) and RPBE (under 1%), and by 0.031 eV in rev-vdW-DF2 (3%). In the 38 quickest of 64 cases that were repeated whole, r²SCAN+rVV10's values differed by a median 0.013 eV (1%). But three of those searches ended with another path or site, and had values up to fourfold, or 1.5 eV, apart. RPBE has no dispersion term, so can put a state that dispersion binds, as it does a large adsorbed molecule, far too high. The methods' agreement is therefore also counted without it. A value “on a cluster” is a hybrid's on the slab, corrected to the named method on a cluster that is cut from it, and so isn't independent of that hybrid's."}, {"for": ["amorphous SiO₂ with 4.1 OH per nm²", "α-cristobalite SiO₂(101) with 4.9 single silanols per nm²"], "about": "Plane-wave PAW DFT on slabs in VASP 6.6.1, with no zero-point terms. A learned potential proposed the structures, r²SCAN+rVV10 converged them, and any other method is a single point on those. This sort of step missed our check against measurements. Against 4 measured apparent activation energies, of silanes with silica's OH and of water with Al–CH₃, with zero-point terms added, r²SCAN+rVV10 was off by 0.27 eV on average (31% of their mean size), and too low in 2. On the same structures the error was 0.26 eV (30%) in HSE06-D3(BJ), 0.28 eV (33%) in rev-vdW-DF2, 0.48 eV (56%) in RPBE. Of 5 differences over 0.3 eV between those cases, r²SCAN+rVV10 had the right sign in 3, and was off by 0.45 eV (55%) on average. One reference was measured in supercritical CO₂, and one is our slope through two measured rates. No barrier of a metal precursor, or on a nitride, was checked. As a rough test of energies, one molecule's ligand exchanges in r²SCAN+rVV10 released this share of a whole cycle's measured heat, which includes the film's condensation: 72% for Al₂O₃. These checks, and any counts of repeated searches, are from calculations in our DFT code, another code. On our DFT code's structures for 81 cases, VASP's barriers and energies differed from that code's by a mean 0.016 eV in r²SCAN+rVV10 (1.4% of their mean size), by 0.009 eV or less in HSE06-D3(BJ) and RPBE (under 1%), and by 0.031 eV in rev-vdW-DF2 (3%). In the 38 quickest of 64 cases that were repeated whole, r²SCAN+rVV10's values differed by a median 0.013 eV (1%). But three of those searches ended with another path or site, and had values up to fourfold, or 1.5 eV, apart. RPBE has no dispersion term, so can put a state that dispersion binds, as it does a large adsorbed molecule, far too high. The methods' agreement is therefore also counted without it. A value “on a cluster” is a hybrid's on the slab, corrected to the named method on a cluster that is cut from it, and so isn't independent of that hybrid's."}, {"for": ["hydroxylated α-Al₂O₃(0001), with 15.3 bridging OH per nm²"], "about": "Plane-wave PAW DFT on slabs in VASP 6.6.1, with no zero-point terms. A learned potential proposed the structures, r²SCAN+rVV10 converged them, and any other method is a single point on those. This sort of step missed our check against measurements. Against 4 measured apparent activation energies, of silanes with silica's OH and of water with Al–CH₃, with zero-point terms added, r²SCAN+rVV10 was off by 0.27 eV on average (31% of their mean size), and too low in 2. On the same structures the error was 0.26 eV (30%) in HSE06-D3(BJ), 0.28 eV (33%) in rev-vdW-DF2, 0.48 eV (56%) in RPBE. Of 5 differences over 0.3 eV between those cases, r²SCAN+rVV10 had the right sign in 3, and was off by 0.45 eV (55%) on average. One reference was measured in supercritical CO₂, and one is our slope through two measured rates. No barrier of a metal precursor, or on a nitride, was checked. As a rough test of energies, one molecule's ligand exchanges in r²SCAN+rVV10 released this share of a whole cycle's measured heat, which includes the film's condensation: 72% for Al₂O₃. These checks, and any counts of repeated searches, are from calculations in our DFT code, another code. On our DFT code's structures for 81 cases, VASP's barriers and energies differed from that code's by a mean 0.016 eV in r²SCAN+rVV10 (1.4% of their mean size), by 0.009 eV or less in HSE06-D3(BJ) and RPBE (under 1%), and by 0.031 eV in rev-vdW-DF2 (3%). In the 38 quickest of 64 cases that were repeated whole, r²SCAN+rVV10's values differed by a median 0.013 eV (1%). But three of those searches ended with another path or site, and had values up to fourfold, or 1.5 eV, apart. RPBE has no dispersion term, so can put a state that dispersion binds, as it does a large adsorbed molecule, far too high. The methods' agreement is therefore also counted without it."}], "members": [{"member": "Si(100)-(2×1), with one H on each dimer atom", "note": "Only a part of the step has a saddle."}, {"member": "amorphous SiO₂ with 4.1 OH per nm²", "note": "Only a later part of the step has a saddle."}, {"member": "hydroxylated α-Al₂O₃(0001), with 15.3 bridging OH per nm²", "r²SCAN+rVV10": 1.71, "HSE06-D3(BJ)": 1.76, "rev-vdW-DF2": 1.7, "RPBE": 4.35}, {"member": "α-cristobalite SiO₂(101) with 4.9 single silanols per nm²", "r²SCAN+rVV10": -0.19, "HSE06-D3(BJ)": -0.08, "rev-vdW-DF2": -0.15, "RPBE": 1.47, "ωB97M-V on a cluster": -0.18}], "agreement": {"margin": 0.03, "all methods but RPBE and ωB97M-V on a cluster": {"on_each_member's_sign": {"agree": 2, "disagree": 0}, "on_each_pair's_order": {"agree": 1, "disagree": 0}}, "all methods": {"on_each_member's_sign": {"agree": 1, "disagree": 1}, "on_each_pair's_order": {"agree": 1, "disagree": 0}}, "HSE06-D3(BJ) against r²SCAN+rVV10": {"on_each_member's_sign": {"agree": 2, "disagree": 0}, "on_each_pair's_order": {"agree": 1, "disagree": 0}, "mean_difference": 0.08, "mean_absolute_difference_as_percent_of_the_mean_size": 8.4, "mean_absolute_difference_in_changes_between_members_as_percent_of_their_mean_size": 3.2}, "rev-vdW-DF2 against r²SCAN+rVV10": {"on_each_member's_sign": {"agree": 2, "disagree": 0}, "on_each_pair's_order": {"agree": 1, "disagree": 0}, "mean_difference": 0.015, "mean_absolute_difference_as_percent_of_the_mean_size": 2.6, "mean_absolute_difference_in_changes_between_members_as_percent_of_their_mean_size": 2.6}, "RPBE against r²SCAN+rVV10": {"on_each_member's_sign": {"agree": 1, "disagree": 1}, "on_each_pair's_order": {"agree": 1, "disagree": 0}, "mean_difference": 2.15, "mean_absolute_difference_as_percent_of_the_mean_size": 226.3, "mean_absolute_difference_in_changes_between_members_as_percent_of_their_mean_size": 51.6}}}, {"quantity": "the adsorption energy, in eV", "methods_and_checks": [{"for": ["Si(100)-(2×1), with one H on each dimer atom"], "about": "Plane-wave PAW DFT on slabs in VASP 6.6.1, with no zero-point terms. A learned potential proposed the structures, r²SCAN+rVV10 converged them, and any other method is a single point on those. This sort of step hasn't been checked against measurements. Where 17 of our saddles' energies from the gas were set against experiments, mostly for small molecules on silicon and metals, r²SCAN+rVV10 was off by 0.38 eV on average (70% of their mean size), and too low in 16. On the same structures the error was 0.30 eV (55%) in rev-vdW-DF2, 0.28 eV (51%) in RPBE. These checks, and any counts of repeated searches, are from calculations in our DFT code, another code. On our DFT code's structures for 81 cases, VASP's barriers and energies differed from that code's by a mean 0.016 eV in r²SCAN+rVV10 (1.4% of their mean size), by 0.009 eV or less in HSE06-D3(BJ) and RPBE (under 1%), and by 0.031 eV in rev-vdW-DF2 (3%). In the 38 quickest of 64 cases that were repeated whole, r²SCAN+rVV10's values differed by a median 0.013 eV (1%). But three of those searches ended with another path or site, and had values up to fourfold, or 1.5 eV, apart. RPBE has no dispersion term, so can put a state that dispersion binds, as it does a large adsorbed molecule, far too high. The methods' agreement is therefore also counted without it. A value “on a cluster” is a hybrid's on the slab, corrected to the named method on a cluster that is cut from it, and so isn't independent of that hybrid's."}, {"for": ["amorphous SiO₂ with 4.1 OH per nm²", "α-cristobalite SiO₂(101) with 4.9 single silanols per nm²"], "about": "Plane-wave PAW DFT on slabs in VASP 6.6.1, with no zero-point terms. A learned potential proposed the structures, r²SCAN+rVV10 converged them, and any other method is a single point on those. This sort of step missed our check against measurements. Against 4 measured apparent activation energies, of silanes with silica's OH and of water with Al–CH₃, with zero-point terms added, r²SCAN+rVV10 was off by 0.27 eV on average (31% of their mean size), and too low in 2. On the same structures the error was 0.26 eV (30%) in HSE06-D3(BJ), 0.28 eV (33%) in rev-vdW-DF2, 0.48 eV (56%) in RPBE. Of 5 differences over 0.3 eV between those cases, r²SCAN+rVV10 had the right sign in 3, and was off by 0.45 eV (55%) on average. One reference was measured in supercritical CO₂, and one is our slope through two measured rates. No barrier of a metal precursor, or on a nitride, was checked. As a rough test of energies, one molecule's ligand exchanges in r²SCAN+rVV10 released this share of a whole cycle's measured heat, which includes the film's condensation: 72% for Al₂O₃. These checks, and any counts of repeated searches, are from calculations in our DFT code, another code. On our DFT code's structures for 81 cases, VASP's barriers and energies differed from that code's by a mean 0.016 eV in r²SCAN+rVV10 (1.4% of their mean size), by 0.009 eV or less in HSE06-D3(BJ) and RPBE (under 1%), and by 0.031 eV in rev-vdW-DF2 (3%). In the 38 quickest of 64 cases that were repeated whole, r²SCAN+rVV10's values differed by a median 0.013 eV (1%). But three of those searches ended with another path or site, and had values up to fourfold, or 1.5 eV, apart. RPBE has no dispersion term, so can put a state that dispersion binds, as it does a large adsorbed molecule, far too high. The methods' agreement is therefore also counted without it. A value “on a cluster” is a hybrid's on the slab, corrected to the named method on a cluster that is cut from it, and so isn't independent of that hybrid's."}, {"for": ["hydroxylated α-Al₂O₃(0001), with 15.3 bridging OH per nm²"], "about": "Plane-wave PAW DFT on slabs in VASP 6.6.1, with no zero-point terms. A learned potential proposed the structures, r²SCAN+rVV10 converged them, and any other method is a single point on those. This sort of step missed our check against measurements. Against 4 measured apparent activation energies, of silanes with silica's OH and of water with Al–CH₃, with zero-point terms added, r²SCAN+rVV10 was off by 0.27 eV on average (31% of their mean size), and too low in 2. On the same structures the error was 0.26 eV (30%) in HSE06-D3(BJ), 0.28 eV (33%) in rev-vdW-DF2, 0.48 eV (56%) in RPBE. Of 5 differences over 0.3 eV between those cases, r²SCAN+rVV10 had the right sign in 3, and was off by 0.45 eV (55%) on average. One reference was measured in supercritical CO₂, and one is our slope through two measured rates. No barrier of a metal precursor, or on a nitride, was checked. As a rough test of energies, one molecule's ligand exchanges in r²SCAN+rVV10 released this share of a whole cycle's measured heat, which includes the film's condensation: 72% for Al₂O₃. These checks, and any counts of repeated searches, are from calculations in our DFT code, another code. On our DFT code's structures for 81 cases, VASP's barriers and energies differed from that code's by a mean 0.016 eV in r²SCAN+rVV10 (1.4% of their mean size), by 0.009 eV or less in HSE06-D3(BJ) and RPBE (under 1%), and by 0.031 eV in rev-vdW-DF2 (3%). In the 38 quickest of 64 cases that were repeated whole, r²SCAN+rVV10's values differed by a median 0.013 eV (1%). But three of those searches ended with another path or site, and had values up to fourfold, or 1.5 eV, apart. RPBE has no dispersion term, so can put a state that dispersion binds, as it does a large adsorbed molecule, far too high. The methods' agreement is therefore also counted without it."}], "members": [{"member": "Si(100)-(2×1), with one H on each dimer atom", "note": "Its own record lists a doubt.", "r²SCAN+rVV10": -0.61, "HSE06-D3(BJ)": -0.69, "rev-vdW-DF2": -0.61, "RPBE": 0.44, "ωB97M-V on a cluster": -0.67}, {"member": "amorphous SiO₂ with 4.1 OH per nm²", "note": "Its own record lists a doubt. Its path starts with one bond already parted, for which no saddle was located. Its barrier is out of a deeper well, in which a bond has already changed. It lies at whichever site of one amorphous patch its own search chose, so a difference from another member can be that of their sites.", "r²SCAN+rVV10": -1.15, "HSE06-D3(BJ)": -1.22, "rev-vdW-DF2": -1.1, "RPBE": 0.4, "ωB97M-V on a cluster": -1.22}, {"member": "hydroxylated α-Al₂O₃(0001), with 15.3 bridging OH per nm²", "r²SCAN+rVV10": -0.88, "HSE06-D3(BJ)": -0.95, "rev-vdW-DF2": -0.78, "RPBE": 0.64}, {"member": "α-cristobalite SiO₂(101) with 4.9 single silanols per nm²", "r²SCAN+rVV10": -1.02, "HSE06-D3(BJ)": -1.0, "rev-vdW-DF2": -0.9, "RPBE": 0.37, "ωB97M-V on a cluster": -1.02}], "agreement": {"margin": 0.03, "all methods but RPBE and ωB97M-V on a cluster": {"on_each_member's_sign": {"agree": 4, "disagree": 0}, "on_each_pair's_order": {"agree": 6, "disagree": 0}}, "all methods": {"on_each_member's_sign": {"agree": 0, "disagree": 4}, "on_each_pair's_order": {"agree": 4, "disagree": 1, "too_close_to_tell": 1}}, "HSE06-D3(BJ) against r²SCAN+rVV10": {"on_each_member's_sign": {"agree": 4, "disagree": 0}, "on_each_pair's_order": {"agree": 6, "disagree": 0}, "mean_difference": -0.05, "mean_absolute_difference_as_percent_of_the_mean_size": 6.6, "mean_absolute_difference_in_changes_between_members_as_percent_of_their_mean_size": 17.0}, "rev-vdW-DF2 against r²SCAN+rVV10": {"on_each_member's_sign": {"agree": 4, "disagree": 0}, "on_each_pair's_order": {"agree": 6, "disagree": 0}, "mean_difference": 0.0675, "mean_absolute_difference_as_percent_of_the_mean_size": 7.4, "mean_absolute_difference_in_changes_between_members_as_percent_of_their_mean_size": 23.3}, "RPBE against r²SCAN+rVV10": {"on_each_member's_sign": {"agree": 0, "disagree": 4}, "on_each_pair's_order": {"agree": 4, "disagree": 1, "too_close_to_tell": 1}, "mean_difference": 1.38, "mean_absolute_difference_as_percent_of_the_mean_size": 150.5, "mean_absolute_difference_in_changes_between_members_as_percent_of_their_mean_size": 92.6}, "ωB97M-V on a cluster against r²SCAN+rVV10": {"on_each_member's_sign": {"agree": 3, "disagree": 0}, "on_each_pair's_order": {"agree": 3, "disagree": 0}, "mean_difference": -0.0433, "mean_absolute_difference_as_percent_of_the_mean_size": 4.7, "mean_absolute_difference_in_changes_between_members_as_percent_of_their_mean_size": 13.0}}}, {"quantity": "the reaction energy, in eV", "methods_and_checks": [{"for": ["Si(100)-(2×1), with one H on each dimer atom"], "about": "Plane-wave PAW DFT on slabs in VASP 6.6.1, with no zero-point terms. A learned potential proposed the structures, r²SCAN+rVV10 converged them, and any other method is a single point on those. This sort of step hasn't been checked against measurements. Where 17 of our saddles' energies from the gas were set against experiments, mostly for small molecules on silicon and metals, r²SCAN+rVV10 was off by 0.38 eV on average (70% of their mean size), and too low in 16. On the same structures the error was 0.30 eV (55%) in rev-vdW-DF2, 0.28 eV (51%) in RPBE. These checks, and any counts of repeated searches, are from calculations in our DFT code, another code. On our DFT code's structures for 81 cases, VASP's barriers and energies differed from that code's by a mean 0.016 eV in r²SCAN+rVV10 (1.4% of their mean size), by 0.009 eV or less in HSE06-D3(BJ) and RPBE (under 1%), and by 0.031 eV in rev-vdW-DF2 (3%). In the 38 quickest of 64 cases that were repeated whole, r²SCAN+rVV10's values differed by a median 0.013 eV (1%). But three of those searches ended with another path or site, and had values up to fourfold, or 1.5 eV, apart. RPBE has no dispersion term, so can put a state that dispersion binds, as it does a large adsorbed molecule, far too high. The methods' agreement is therefore also counted without it. A value “on a cluster” is a hybrid's on the slab, corrected to the named method on a cluster that is cut from it, and so isn't independent of that hybrid's."}, {"for": ["amorphous SiO₂ with 4.1 OH per nm²", "α-cristobalite SiO₂(101) with 4.9 single silanols per nm²"], "about": "Plane-wave PAW DFT on slabs in VASP 6.6.1, with no zero-point terms. A learned potential proposed the structures, r²SCAN+rVV10 converged them, and any other method is a single point on those. This sort of step missed our check against measurements. Against 4 measured apparent activation energies, of silanes with silica's OH and of water with Al–CH₃, with zero-point terms added, r²SCAN+rVV10 was off by 0.27 eV on average (31% of their mean size), and too low in 2. On the same structures the error was 0.26 eV (30%) in HSE06-D3(BJ), 0.28 eV (33%) in rev-vdW-DF2, 0.48 eV (56%) in RPBE. Of 5 differences over 0.3 eV between those cases, r²SCAN+rVV10 had the right sign in 3, and was off by 0.45 eV (55%) on average. One reference was measured in supercritical CO₂, and one is our slope through two measured rates. No barrier of a metal precursor, or on a nitride, was checked. As a rough test of energies, one molecule's ligand exchanges in r²SCAN+rVV10 released this share of a whole cycle's measured heat, which includes the film's condensation: 72% for Al₂O₃. These checks, and any counts of repeated searches, are from calculations in our DFT code, another code. On our DFT code's structures for 81 cases, VASP's barriers and energies differed from that code's by a mean 0.016 eV in r²SCAN+rVV10 (1.4% of their mean size), by 0.009 eV or less in HSE06-D3(BJ) and RPBE (under 1%), and by 0.031 eV in rev-vdW-DF2 (3%). In the 38 quickest of 64 cases that were repeated whole, r²SCAN+rVV10's values differed by a median 0.013 eV (1%). But three of those searches ended with another path or site, and had values up to fourfold, or 1.5 eV, apart. RPBE has no dispersion term, so can put a state that dispersion binds, as it does a large adsorbed molecule, far too high. The methods' agreement is therefore also counted without it. A value “on a cluster” is a hybrid's on the slab, corrected to the named method on a cluster that is cut from it, and so isn't independent of that hybrid's."}, {"for": ["hydroxylated α-Al₂O₃(0001), with 15.3 bridging OH per nm²"], "about": "Plane-wave PAW DFT on slabs in VASP 6.6.1, with no zero-point terms. A learned potential proposed the structures, r²SCAN+rVV10 converged them, and any other method is a single point on those. This sort of step missed our check against measurements. Against 4 measured apparent activation energies, of silanes with silica's OH and of water with Al–CH₃, with zero-point terms added, r²SCAN+rVV10 was off by 0.27 eV on average (31% of their mean size), and too low in 2. On the same structures the error was 0.26 eV (30%) in HSE06-D3(BJ), 0.28 eV (33%) in rev-vdW-DF2, 0.48 eV (56%) in RPBE. Of 5 differences over 0.3 eV between those cases, r²SCAN+rVV10 had the right sign in 3, and was off by 0.45 eV (55%) on average. One reference was measured in supercritical CO₂, and one is our slope through two measured rates. No barrier of a metal precursor, or on a nitride, was checked. As a rough test of energies, one molecule's ligand exchanges in r²SCAN+rVV10 released this share of a whole cycle's measured heat, which includes the film's condensation: 72% for Al₂O₃. These checks, and any counts of repeated searches, are from calculations in our DFT code, another code. On our DFT code's structures for 81 cases, VASP's barriers and energies differed from that code's by a mean 0.016 eV in r²SCAN+rVV10 (1.4% of their mean size), by 0.009 eV or less in HSE06-D3(BJ) and RPBE (under 1%), and by 0.031 eV in rev-vdW-DF2 (3%). In the 38 quickest of 64 cases that were repeated whole, r²SCAN+rVV10's values differed by a median 0.013 eV (1%). But three of those searches ended with another path or site, and had values up to fourfold, or 1.5 eV, apart. RPBE has no dispersion term, so can put a state that dispersion binds, as it does a large adsorbed molecule, far too high. The methods' agreement is therefore also counted without it."}], "members": [{"member": "Si(100)-(2×1), with one H on each dimer atom", "note": "Its own record lists a doubt.", "r²SCAN+rVV10": 0.1, "HSE06-D3(BJ)": -0.16, "rev-vdW-DF2": -0.01, "RPBE": 0.92, "ωB97M-V on a cluster": 0.08}, {"member": "amorphous SiO₂ with 4.1 OH per nm²", "note": "Its own record lists a doubt. Its barrier is out of a deeper well, in which a bond has already changed. It lies at whichever site of one amorphous patch its own search chose, so a difference from another member can be that of their sites.", "r²SCAN+rVV10": -1.61, "HSE06-D3(BJ)": -1.62, "rev-vdW-DF2": -1.5, "RPBE": -0.78}, {"member": "hydroxylated α-Al₂O₃(0001), with 15.3 bridging OH per nm²", "r²SCAN+rVV10": -0.6, "HSE06-D3(BJ)": -0.69, "rev-vdW-DF2": -0.49, "RPBE": 0.97}, {"member": "α-cristobalite SiO₂(101) with 4.9 single silanols per nm²", "note": "In RPBE another of its products lies lower.", "r²SCAN+rVV10": -1.41, "HSE06-D3(BJ)": -1.43, "rev-vdW-DF2": -1.28, "RPBE": -0.38}], "agreement": {"margin": 0.03, "all methods but RPBE and ωB97M-V on a cluster": {"on_each_member's_sign": {"agree": 3, "disagree": 1}, "on_each_pair's_order": {"agree": 6, "disagree": 0}}, "all methods": {"on_each_member's_sign": {"agree": 2, "disagree": 2}, "on_each_pair's_order": {"agree": 5, "disagree": 1}}, "HSE06-D3(BJ) against r²SCAN+rVV10": {"on_each_member's_sign": {"agree": 3, "disagree": 1}, "on_each_pair's_order": {"agree": 6, "disagree": 0}, "mean_difference": -0.095, "mean_absolute_difference_as_percent_of_the_mean_size": 10.2, "mean_absolute_difference_in_changes_between_members_as_percent_of_their_mean_size": 13.8}, "rev-vdW-DF2 against r²SCAN+rVV10": {"on_each_member's_sign": {"agree": 3, "disagree": 0, "too_close_to_tell": 1}, "on_each_pair's_order": {"agree": 6, "disagree": 0}, "mean_difference": 0.06, "mean_absolute_difference_as_percent_of_the_mean_size": 12.4, "mean_absolute_difference_in_changes_between_members_as_percent_of_their_mean_size": 12.1}, "RPBE against r²SCAN+rVV10": {"on_each_member's_sign": {"agree": 3, "disagree": 1}, "on_each_pair's_order": {"agree": 5, "disagree": 1}, "mean_difference": 1.06, "mean_absolute_difference_as_percent_of_the_mean_size": 114.2, "mean_absolute_difference_in_changes_between_members_as_percent_of_their_mean_size": 41.2}}}]}